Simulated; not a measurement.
{"material": "amorphous SiO₂/largely crystalline HfO₂ with an oxide layer of 75% Sc and 25% Nb", "family": "dipole layers between amorphous silica and largely crystalline hafnia", "design": {"dopant": "Sc", "codopant": "Nb", "share": 25}, "added_cations_1e14_per_cm2": {"Nb": 1.81, "Sc": 5.44}, "method": "Learned potentials made this structure. NEP89 quenched the two films, and PET-MAD relaxed them, and then, with every mass set to 25 u, melted the middle of the stack at 5000 K, held it at 3200 K for 4.5 ps, cooled it to 1400 K in 9 ps and then to 100 K, and relaxed it. r²SCAN at 500 eV (PAW, Γ point, dipole correction) then relaxed it for up to 12 steps, towards 0.12 eV/Å. Atoms tagged 0 stayed where the potentials put them, and those tagged 2 moved as one body. The undoped stacks' and crystalline oxides' values were calculated beforehand in the DFT code, with the same PAW files. A threshold shift is the vacuum step of a blank, which is the same stack with a layer of HfO₂, less this stack's.", "check_against_measurements": "This method missed its check: for six elements, differences between mean shifts were 0.32 V off, where 0.25 was allowed and predicting no change gives 0.44. That supports a large change's direction, and not its size. The other quantities are unchecked. No measured shift was compared for Nb. Measured with Sc alone, in other stacks: −0.05 V for a whole film of its oxide, with fixed charge taken out (Adachi et al., ECS Transactions 11(4), 157, 2007).", "limits": "There is no silicon channel, gate metal or fixed charge, and the layer was put at the interface by hand. The potentials have no explicit long-range electrostatics. PET-MAD's energies favour large dipoles more than r²SCAN's do, so it probably exaggerates differences between layers. The slab's free faces can set its gap. The melt's height is fixed by an assumed volume for each oxide, which the added thickness mostly repeats.", "note": "This is one small glass. Its step scatters from glass to glass by 0.6 to 1.2 V, depending on the layer, so only the mean of many is a prediction. A state's shares are as the DFT code divides it among the atoms, and another division would give other shares.", "zero_of_the_shifts": "The blank only adds HfO₂ to HfO₂, which should shift nothing, yet its vacuum step lies 0.26 ± 0.05 V from that of the stack with no layer, for an unknown cause. So the zero of these shifts is unsure by about that much, and those from the blank were mostly more negative than the measured ones. This layer's mean shift is negative from the blank and positive from the stack with no layer, so the calculation doesn't show which way it moves a threshold.", "threshold_shift_of_all_cells_V": {"mean": -0.209, "standard_error": 0.058, "cells": 128, "mean_from_the_stack_with_no_layer": 0.055}, "r2SCAN": {"vacuum_step_hafnia_less_silica_eV": 0.248, "slab_gap_eV": 2.997, "highest_filled_state_shares": {"Si": 0.0, "O": 0.96, "Hf": 0.04, "Sc": 0.0, "Nb": 0.0}, "lowest_empty_state_shares": {"Si": 0.01, "O": 0.31, "Hf": 0.05, "Sc": 0.07, "Nb": 0.56}, "threshold_shift_V": -1.756, "largest_force_left_eV_per_angstrom": 0.067, "dopants": {"Nb": {"effective_coordination_number": 4.24, "oxygen_bond_angstrom": 1.879, "share_of_its_oxygens_on_Si": 0.11, "share_of_its_oxygens_on_Hf": 0.56}, "Sc": {"effective_coordination_number": 4.57, "oxygen_bond_angstrom": 2.047, "share_of_its_oxygens_on_Si": 0.39, "share_of_its_oxygens_on_Hf": 0.52}}, "Si_O_Si_bridges": 40, "oxygens_on_one_Si": 16, "O_O_bonds": 0}, "structure_from_the_learned_potentials": {"cell_angstrom": [10.5, 10.5, 29.0], "elements": "Si O O O O O O Si O Si O O Si O Si Si O O O O O O O Si O Si Si Si O Si O O Si O Si O O O Si Si O O O O O O Si Si O O O O O O Si Si O O O O O Si Si O O O O Si O Si O Si O Hf Hf O Hf Hf Hf O O Hf Hf O O Hf Hf O Hf O O O O O O O Hf O Hf Hf O O O Hf O O O O O O Hf O O Hf O O O Hf O O O Hf O O O Hf O Hf O O O O O O O Hf Hf O Hf Hf O O O O O Sc O O Sc O Sc O Sc O O O Sc O O O Nb Nb O Sc O O", "tags": "0001010101010001011001101010100111000001011010011110001100101100101111101222212122212212112121222111122122112211111112222221122111212121122121111111111111111111111111", "positions_angstrom": [[4.192, 7.309, 6.224], [10.113, 2.678, 6.9], [5.676, 0.878, 5.102], [8.773, 4.244, 14.679], [7.445, 2.252, 6.608], [1.825, 8.311, 9.953], [2.158, 2.069, 6.379], [7.061, 1.926, 12.178], [2.629, 6.923, 5.997], [1.434, 2.812, 13.819], [1.363, 6.406, 8.325], [4.249, 7.262, 11.972], [7.486, 5.762, 8.559], [6.693, 7.176, 8.446], [5.198, 10.013, 5.921], [8.386, 0.334, 9.812], [8.448, 8.192, 6.358], [7.861, 5.607, 10.14], [6.003, 4.26, 15.363], [10.499, 6.681, 5.957], [5.989, 3.708, 5.234], [3.564, 2.895, 10.381], [10.439, 6.277, 10.377], [3.377, 1.341, 7.174], [8.858, 7.913, 11.436], [1.363, 6.176, 6.697], [9.623, 9.222, 12.04], [5.959, 2.256, 5.984], [5.488, 2.426, 12.142], [1.162, 3.162, 7.06], [6.44, 9.789, 6.942], [8.21, 3.091, 12.228], [1.371, 6.767, 9.873], [9.524, 10.35, 10.861], [8.837, 1.728, 7.205], [5.156, 6.067, 5.865], [8.263, 9.516, 8.761], [6.666, 4.734, 7.604], [5.213, 7.354, 9.062], [9.173, 4.078, 13.135], [4.788, 8.552, 5.318], [4.389, 2.23, 16.542], [4.834, 5.977, 9.829], [4.737, 2.256, 7.084], [7.246, 0.925, 10.876], [1.644, 3.34, 8.616], [6.424, 5.077, 6.01], [4.052, 3.114, 11.913], [1.103, 5.787, 15.818], [0.829, 1.3, 13.948], [0.282, 3.682, 13.088], [8.926, 6.031, 7.875], [8.643, 1.626, 8.812], [3.774, 10.405, 6.59], [1.54, 0.643, 18.101], [1.504, 4.3, 16.42], [4.245, 7.67, 7.822], [7.83, 5.786, 5.51], [5.04, 8.719, 9.872], [1.404, 4.589, 6.374], [2.796, 2.57, 12.852], [9.011, 6.336, 11.078], [8.938, 6.659, 6.365], [8.978, 0.225, 6.593], [5.775, 0.313, 15.58], [2.813, 1.052, 8.672], [2.383, 5.822, 10.723], [2.236, 2.278, 9.697], [1.335, 1.49, 10.721], [3.917, 5.919, 11.18], [8.912, 9.525, 13.46], [8.029, 9.513, 7.15], [3.316, 0.013, 13.96], [9.374, 1.464, 23.471], [4.126, 9.297, 22.37], [0.627, 7.858, 23.894], [5.875, 1.462, 23.472], [9.285, 5.22, 16.377], [9.374, 6.713, 23.47], [3.905, 6.875, 20.057], [2.376, 8.181, 22.078], [7.624, 9.3, 22.373], [2.375, 6.71, 23.467], [9.65, 6.62, 17.864], [0.621, 5.418, 23.837], [0.625, 4.047, 22.368], [9.339, 5.53, 19.723], [7.62, 5.42, 23.844], [3.78, 0.34, 15.841], [9.34, 9.21, 18.395], [7.626, 2.612, 23.897], [6.784, 9.982, 17.986], [5.875, 2.933, 22.082], [1.863, 0.591, 16.494], [7.626, 7.862, 23.898], [4.124, 7.859, 23.896], [7.623, 4.05, 22.371], [1.828, 9.629, 18.73], [5.678, 5.864, 19.836], [6.201, 0.215, 19.8], [3.701, 8.989, 16.67], [2.375, 2.93, 22.076], [4.123, 2.609, 23.896], [3.874, 8.384, 18.631], [7.62, 0.171, 23.846], [9.363, 0.211, 21.886], [2.338, 7.071, 18.016], [5.612, 7.287, 18.222], [0.627, 2.609, 23.895], [2.37, 0.206, 21.885], [2.186, 5.628, 19.743], [7.589, 4.228, 20.318], [0.572, 6.973, 19.931], [2.459, 7.366, 15.843], [0.022, 1.11, 18.231], [2.507, 4.428, 17.72], [8.496, 4.497, 18.046], [0.625, 9.297, 22.369], [9.373, 8.185, 22.082], [5.87, 0.21, 21.886], [0.621, 0.168, 23.839], [4.125, 4.048, 22.369], [2.371, 5.456, 21.884], [7.432, 9.241, 20.316], [7.955, 1.408, 19.483], [5.875, 6.71, 23.47], [5.869, 5.459, 21.884], [3.894, 2.992, 18.384], [7.61, 2.174, 16.932], [0.59, 4.411, 20.14], [4.125, 0.168, 23.841], [4.261, 4.688, 12.152], [5.876, 8.183, 22.082], [3.967, 4.318, 20.086], [9.362, 5.46, 21.885], [7.218, 3.074, 18.74], [8.706, 0.534, 17.744], [9.374, 2.934, 22.082], [2.375, 1.461, 23.469], [0.469, 8.131, 18.23], [4.124, 5.417, 23.84], [4.244, 6.371, 15.846], [2.081, 3.434, 15.161], [7.586, 6.639, 19.835], [2.592, 1.644, 18.8], [6.295, 2.253, 15.491], [0.66, 9.338, 12.612], [5.474, 2.082, 19.205], [3.291, 9.518, 9.624], [5.773, 8.922, 13.611], [7.588, 8.206, 18.583], [5.674, 4.586, 18.124], [7.257, 9.984, 14.528], [2.814, 7.964, 14.028], [9.031, 5.54, 12.466], [7.496, 6.519, 16.202], [1.849, 0.447, 12.343], [4.451, 9.652, 19.999], [0.078, 3.752, 16.842], [7.15, 1.307, 13.677], [5.842, 5.698, 16.444], [4.089, 8.852, 12.971], [8.902, 10.402, 15.817], [0.06, 10.009, 14.839], [3.475, 10.053, 11.507], [0.764, 8.523, 16.134]]}, "structure_after_r2SCAN": {"cell_angstrom": [10.5, 10.5, 29.0], "elements": "Si O O O O O O Si O Si O O Si O Si Si O O O O O O O Si O Si Si Si O Si O O Si O Si O O O Si Si O O O O O O Si Si O O O O O O Si Si O O O O O Si Si O O O O Si O Si O Si O Hf Hf O Hf Hf Hf O O Hf Hf O O Hf Hf O Hf O O O O O O O Hf O Hf Hf O O O Hf O O O O O O Hf O O Hf O O O Hf O O O Hf O O O Hf O Hf O O O O O O O Hf Hf O Hf Hf O O O O O Sc O O Sc O Sc O Sc O O O Sc O O O Nb Nb O Sc O O", "tags": "0001010101010001011001101010100111000001011010011110001100101100101111101222212122212212112121222111122122112211111112222221122111212121122121111111111111111111111111", "positions_angstrom": [[4.192, 7.309, 6.224], [10.113, 2.678, 6.9], [5.676, 0.878, 5.102], [8.394, 4.158, 14.632], [7.445, 2.252, 6.608], [1.79, 8.254, 10.008], [2.158, 2.069, 6.379], [6.888, 1.866, 12.176], [2.629, 6.923, 5.997], [1.22, 2.763, 13.828], [1.363, 6.406, 8.325], [4.012, 7.248, 11.928], [7.486, 5.762, 8.559], [6.693, 7.176, 8.446], [5.198, 10.013, 5.921], [8.323, 0.342, 9.819], [8.448, 8.192, 6.358], [7.831, 5.563, 10.126], [5.533, 4.085, 15.412], [10.499, 6.681, 5.957], [5.989, 3.708, 5.234], [3.458, 2.874, 10.417], [10.384, 6.26, 10.407], [3.377, 1.341, 7.174], [8.734, 7.874, 11.428], [1.363, 6.176, 6.697], [9.45, 9.185, 12.08], [5.959, 2.256, 5.984], [5.313, 2.358, 12.157], [1.162, 3.162, 7.06], [6.44, 9.789, 6.942], [8.037, 3.026, 12.206], [1.324, 6.718, 9.886], [9.406, 10.341, 10.915], [8.837, 1.728, 7.205], [5.156, 6.067, 5.865], [8.263, 9.516, 8.761], [6.666, 4.734, 7.604], [5.213, 7.354, 9.062], [8.952, 4.029, 13.141], [4.788, 8.552, 5.318], [3.955, 2.009, 16.646], [4.819, 5.984, 9.842], [4.737, 2.256, 7.084], [7.126, 0.916, 10.834], [1.644, 3.34, 8.616], [6.424, 5.077, 6.01], [3.898, 3.095, 11.956], [0.674, 5.594, 15.825], [0.602, 1.263, 13.906], [0.063, 3.658, 13.139], [8.926, 6.031, 7.875], [8.643, 1.626, 8.812], [3.774, 10.405, 6.59], [0.989, 0.402, 18.07], [1.075, 4.122, 16.427], [4.245, 7.67, 7.822], [7.83, 5.786, 5.51], [5.018, 8.715, 9.881], [1.404, 4.589, 6.374], [2.617, 2.57, 12.879], [8.944, 6.302, 11.094], [8.938, 6.659, 6.365], [8.978, 0.225, 6.593], [5.36, 0.173, 15.481], [2.813, 1.052, 8.672], [2.326, 5.695, 10.647], [2.172, 2.238, 9.693], [1.258, 1.409, 10.673], [3.838, 5.875, 11.147], [8.665, 9.504, 13.449], [8.029, 9.513, 7.15], [2.942, -0.163, 14.064], [8.74, 1.251, 23.546], [3.492, 9.084, 22.445], [-0.006, 7.645, 23.969], [5.241, 1.249, 23.546], [8.796, 4.897, 16.482], [8.74, 6.5, 23.545], [3.324, 6.655, 20.144], [1.742, 7.967, 22.152], [6.99, 9.087, 22.448], [1.742, 6.497, 23.542], [9.343, 6.225, 17.884], [-0.012, 5.204, 23.912], [-0.009, 3.833, 22.443], [8.79, 5.328, 19.798], [6.986, 5.207, 23.918], [3.396, 0.144, 15.95], [8.668, 8.861, 18.258], [6.992, 2.399, 23.972], [6.115, 9.808, 18.033], [5.242, 2.719, 22.157], [1.329, 0.363, 16.449], [6.992, 7.648, 23.973], [3.491, 7.645, 23.971], [6.99, 3.837, 22.446], [1.277, 9.401, 18.716], [5.114, 5.616, 19.922], [5.577, 0.013, 19.889], [3.231, 8.803, 16.754], [1.741, 2.717, 22.151], [3.489, 2.396, 23.971], [3.282, 8.152, 18.717], [6.986, -0.042, 23.921], [8.729, -0.002, 21.961], [1.77, 6.867, 18.054], [5.004, 7.036, 18.294], [-0.006, 2.395, 23.97], [1.737, -0.007, 21.96], [1.608, 5.439, 19.823], [6.91, 4.038, 20.383], [-0.004, 6.824, 20.008], [1.969, 7.192, 15.874], [-0.548, 0.788, 18.241], [1.984, 4.235, 17.792], [8.078, 4.161, 18.183], [-0.008, 9.083, 22.444], [8.74, 7.972, 22.157], [5.236, -0.004, 21.961], [-0.012, -0.046, 23.913], [3.491, 3.834, 22.444], [1.738, 5.243, 21.959], [6.811, 9.03, 20.366], [7.392, 1.162, 19.53], [5.242, 6.497, 23.545], [5.235, 5.246, 21.959], [3.352, 2.789, 18.456], [7.09, 1.975, 16.984], [0.007, 4.223, 20.211], [3.492, -0.046, 23.916], [4.182, 4.667, 12.154], [5.242, 7.97, 22.157], [3.377, 4.1, 20.152], [8.729, 5.247, 21.96], [6.672, 2.834, 18.824], [8.106, 0.274, 17.787], [8.741, 2.721, 22.157], [1.741, 1.248, 23.544], [-0.1, 7.907, 18.249], [3.491, 5.203, 23.915], [3.733, 6.165, 15.95], [1.825, 3.33, 15.21], [7.026, 6.416, 19.825], [2.039, 1.416, 18.749], [5.858, 2.095, 15.486], [0.472, 9.252, 12.667], [4.906, 1.886, 19.326], [3.251, 9.497, 9.741], [5.461, 8.691, 13.753], [6.882, 8.009, 18.627], [5.137, 4.348, 18.185], [6.966, 9.884, 14.477], [2.502, 7.739, 14.069], [8.894, 5.497, 12.469], [7.008, 6.27, 16.43], [1.625, 0.364, 12.367], [3.838, 9.449, 20.058], [-0.337, 3.453, 16.729], [6.911, 1.22, 13.664], [5.324, 5.484, 16.543], [3.782, 8.7, 13.1], [8.49, 10.296, 15.835], [-0.229, 10.004, 14.993], [3.322, 9.976, 11.628], [0.283, 8.354, 16.142]]}, "run_times": ["melt and quench of 2 cells with the learned potential PET-MAD, 64 runs (166 atoms): 2,977 to 4,756 s each on 4 vCPUs (AMD EPYC, Intel Xeon).", "r²SCAN relaxation, 128 runs (166 atoms): 106 to 1,069 s each on 16 vCPUs (AMD EPYC, Intel Xeon).", "HSE06 single point, 4 runs (166 atoms): 467 to 502 s each on 16 vCPUs (AMD EPYC)."]}